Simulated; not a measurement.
{"formula": "TlMgPS4", "space_group": "P2_1/m", "property": "spin–orbit splittings at the band edges", "method": {"name": "r²SCAN with spin–orbit coupling", "program": "dft", "known_error": "In our tests on 11 semiconductors with no atom heavier than tellurium, r²SCAN's split-off energies were typically 5% under the measured ones (in Carrier and Wei, arXiv:cond-mat/0403409), while its gaps are usually too narrow, and its spin splittings have had only one test against measurement (Sakano et al., arXiv:1205.3005)."}, "notes": ["The bands, and so the gap, were made self-consistent with spin–orbit coupling, with no atom moved.", "The crystal has an inversion, which with time reversal keeps every level twofold, so no band's spins are split.", "Coordinates of k are in the reciprocal axes of the conventional cell.", "The remaining notes are on the crystal's structure and ground state.", "The gap in r²SCAN is typically 20 to 30% too narrow, by our tests.", "With spin–orbit coupling a gap in r²SCAN is usually too narrow, so it needn't be nearer the real one than the gap without."], "values": {"r²SCAN_gap_without_the_coupling_eV": 2.21, "r²SCAN_gap_with_the_coupling_eV": 2.11, "valence_top_at": "Γ", "conduction_bottom_at": "zone-boundary point k = (0, 0, 0.5)", "valence_spin_splitting_meV": 0, "valence_spin_splitting_coefficient_α_eV_Å": 0, "conduction_spin_splitting_meV": 0, "conduction_spin_splitting_coefficient_α_eV_Å": 0}, "structure": {"cell": {"a": 6.113, "b": 6.616, "c": 8.502, "beta": 107.91}, "sites": [["Tl", "2e", 0.2362, 0.25, 0.065], ["Mg", "2e", 0.2336, 0.25, 0.5525], ["P", "2e", 0.7823, 0.25, 0.6663], ["S", "2e", 0.5653, 0.25, 0.4318], ["S", "2e", 0.594, 0.25, 0.8257], ["S", "4f", 0.0037, 0.0071, 0.7029]], "relaxed_in": "r²SCAN", "starting_structure": "a calculated one from the Alexandria database"}, "ground_state": {"method": "r²SCAN", "program": "dft", "energy_above_hull_meV_per_atom": 32, "magnetic_order": "none"}, "notes_on_the_results": {"notes": ["Without the coupling, neither edge is a threefold level that lies clear of the other bands, so no split-off energy is given."]}, "run_times": {"this_property": ["r²SCAN+SOC single point with band energies (14 atoms, 30 k-points, with a search for the band edges over many further k-points): 16 s on 16 vCPUs (Intel Xeon)."]}}